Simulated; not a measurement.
{"formula": "Cs3SbAt", "space_group": "C2/m", "property": "electric field gradients and quadrupole couplings", "method": {"name": "r²SCAN+rVV10", "program": "dft", "known_error": "In our tests on 74 crystals, 83 quadrupole couplings of various elements lay typically 10% from the measured ones, and within 25% four times in five, though small ones can be far off."}, "notes": ["The gradients are for atoms at rest. Vzz is the tensor's principal value of largest size. A coupling is the size of eQVzz/h, for the isotope's tabulated quadrupole moment Q (Stone, IAEA, INDC(NDS)-0833, 2021). A site's number counts its element's sites in the structure's order.", "Spin–orbit coupling is left out, which can move the gradients at and beside Sb and At. In our tests it moved some heavy elements' by next to nothing, and Bi's in Bi₂Se₃ by over half.", "We haven't compared a gradient at At with measurement, so the known error doesn't cover it.", "The remaining notes are on the crystal's structure and ground state.", "Nearly all the compounds of At from which the hull is built are copies of like elements' compounds, so a missing competing phase is likelier than usual.", "Spin–orbit coupling, left out unless a result names it, is strong in At. In our r²SCAN tests it raised four astatides' formation energies by 0.2 eV per At atom, lowered KAtF₄'s by as much, and narrowed the astatides' gaps by up to 0.9 eV."], "caution": "Some of these results are doubtful; see the notes after them.", "structure": {"cell": {"a": 12.439, "b": 6.305, "c": 14.664, "beta": 108.43}, "sites": [["Cs", "4i", 0.1007, 0, 0.3552], ["Cs", "4i", 0.3141, 0, 0.1658], ["Cs", "4i", 0.3583, 0, 0.9123], ["Sb", "4i", 0.0426, 0, 0.9186], ["At", "4i", 0.2072, 0, 0.6383]], "relaxed_in": "r²SCAN+rVV10", "starting_structure": "a guess, made by putting other elements into another crystal's structure, with its cell estimated from like compounds, by learned potentials and a fit to DFT's volumes"}, "values": {"sites": {"Cs1": {"Vzz_1e21_V_per_m2": -6.78, "asymmetry": 0.26, "isotope": "133Cs", "quadrupole_coupling_size_MHz": 0.562, "highest_NQR_line_MHz": 0.12}, "Cs2": {"Vzz_1e21_V_per_m2": 3.39, "asymmetry": 0.62, "isotope": "133Cs", "quadrupole_coupling_size_MHz": 0.281, "highest_NQR_line_MHz": 0.058}, "Cs3": {"Vzz_1e21_V_per_m2": 6.03, "asymmetry": 0.04, "isotope": "133Cs", "quadrupole_coupling_size_MHz": 0.5, "highest_NQR_line_MHz": 0.107}, "Sb": {"Vzz_1e21_V_per_m2": 41.5, "asymmetry": 0.04, "Vzz_axis": "towards a neighbouring Sb", "isotope": "121Sb", "quadrupole_coupling_size_MHz": 545, "highest_NQR_line_MHz": 163}, "At": {"Vzz_1e21_V_per_m2": -6.54, "asymmetry": 0.92}}}, "ground_state": {"method": "r²SCAN+rVV10", "program": "dft", "energy_above_hull_meV_per_atom": 34, "magnetic_order": "none"}, "notes_on_the_results": {"notes": ["By Löwdin's projections, Sb's p orbital along the axis of Vzz holds 0.93 electrons, and the two across it 1.39 each on average. These counts move charge from anions to cations, so they compare only between sites with like neighbours, and to about 0.03 electron. In our tests such counts followed large changes of a gradient, but not always those of about 10%.", "Where the asymmetry is near 1, Vzz's sign and axis say little.", "The remaining notes are on the crystal's structure and ground state.", "In r²SCAN+rVV10, a gap as narrow as this crystal's is often half the real one, or less."]}, "run_times": {"this_property": ["r²SCAN+rVV10 single point with electric field gradients (10 atoms, 72 k-points): 17 s on 16 vCPUs (Intel Xeon).", "r²SCAN+rVV10 single point (10 atoms, 72 k-points): 25 s on 16 vCPUs (Intel Xeon).", "Together these used 11 vCPU-minutes."]}}